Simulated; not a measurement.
{"formula": "NbNi4Pt", "space_group": "F-43m", "property": "magnetocrystalline anisotropy and orbital moments", "method": {"name": "r²SCAN with spin–orbit coupling, by second variation with a local stand-in for r²SCAN's exchange–correlation kernel in the spins' response", "program": "dft", "known_error": "We haven't tested its orbital moments against measurements."}, "notes": ["Orbital moments are means over a site's atoms, within atomic spheres, in second variation, and positive where parallel to the atom's spin.", "The finest k-mesh has 512 points, with 52 empty bands and a smearing of 0.1 eV."], "caution": "The crystal's structure or ground state is in some doubt; see the notes after the results.", "values": {"anisotropy_constant_MJ_per_m3": null, "spin_magnetisation_T": 0.17, "orbital_moments_μB": {"spins along a": {"Ni": 0.013, "Pt": 0.016}}}, "structure": {"cell": {"a": 6.633}, "sites": [["Nb", "4a", 0, 0, 0], ["Ni", "16e", 0.6248, 0.6248, 0.6248], ["Pt", "4c", 0.25, 0.25, 0.25]], "relaxed_in": "r²SCAN", "starting_structure": "a calculated one from the Alexandria database"}, "ground_state": {"method": "r²SCAN", "program": "dft", "energy_above_hull_meV_per_atom": 0, "magnetic_order": "ferromagnetic"}, "notes_on_the_results": {"notes": ["Spin–orbit coupling is added to the collinear state by second variation. In r²SCAN the spin moments within atomic spheres are Nb −0.07, Ni 0.32 μB.", "The crystal and its order are cubic, so to second order in the coupling no direction is favoured. The fourth-order constant that is left isn't calculated. In a metal it is usually some hundredths of a MJ/m³, but can be much more where an atom has a large orbital moment.", "The remaining notes are on the crystal's structure and ground state.", "DFT often gives a metal weak moments that the real one lacks, so this one's may not be real."]}, "run_times": {"this_property": ["r²SCAN single point with force-theorem magnetic anisotropy (6 atoms, 8×8×8 k-mesh, spin-polarised): 42 s on 4 vCPUs (AMD EPYC)."]}}